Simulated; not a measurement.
{"formula": "ZnGaF5", "space_group": "Immm", "property": "lattice thermal conductivity", "of": {"temperature_K": 300}, "method": {"name": "harmonic phonons by finite displacements in r²SCAN", "program": "Our DFT code for the forces and phonopy 4.13 for the interpolation, with our own scripts for the force constants and sums", "known_error": "In our tests of r²SCAN, 11 of 136 crystals with a measured structure had an imaginary mode, and in 7 crystals whose lowest mode was at 20i to 73i cm⁻¹, VASP's lay within 9 cm⁻¹ of it."}, "notes": ["Wavevectors q are in the reciprocal axes of the conventional cell.", "The remaining notes are on the crystal's structure and ground state.", "The gap of a halide in r²SCAN is typically 25 to 35% too narrow, by our tests."], "caution": "Some of these results are doubtful; see the notes after them.", "structure": {"cell": {"a": 3.691, "b": 6.256, "c": 7.526}, "sites": [["Zn", "2a", 0, 0, 0], ["Ga", "2c", 0.5, 0.5, 0], ["F", "2d", 0.5, 0, 0.5], ["F", "4h", 0, 0.3013, 0.5], ["F", "4i", 0, 0, 0.2497]], "relaxed_in": "r²SCAN", "starting_structure": "a calculated one from the Alexandria database"}, "values": {"conductivity_W_per_m_K": null}, "ground_state": {"method": "r²SCAN", "program": "our DFT code", "energy_above_hull_meV_per_atom": 60, "magnetic_order": "none"}, "notes_on_the_results": {"notes": ["No conductivity was calculated, since the Boltzmann equation needs every phonon to be real.", "There are imaginary modes at 11 of the 12 wavevectors that were calculated. The lowest calculated mode is 105i cm⁻¹ at q = (1/2, 0, 1/2). It has 95% of its kinetic energy on F. F moves furthest. So the crystal would distort at 0 K, unless zero-point motion prevents it. Heat can make such a structure stable, which harmonic phonons can't show."]}, "run_times": {"this_property": ["Our DFT code, r²SCAN single point, 39 runs: from 10 s (7 atoms, 192 k-points) to 34 s (14 atoms, 96 k-points) on 4 vCPUs (Intel Xeon), summing to 13 min.", "Our DFT code, r²SCAN single point, 40 runs (28 atoms, 48 k-points): 7 to 31 s each on 16 vCPUs, summing to 11 min.", "Our DFT code, r²SCAN DFPT permittivity and Born charges with their ground state (7 atoms, 96 k-points, further k-points of its own for the field's response): 32 s on 4 vCPUs (Intel Xeon).", "phonopy, phonon spectrum and thermal properties from given force constants (7 atoms): 4 s on 4 vCPUs (AMD EPYC).", "phonopy, phonon density of states from given force constants (7 atoms): 3 s on 4 vCPUs (AMD EPYC).", "Together these used 3.7 vCPU-hours."]}}